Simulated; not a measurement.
{"formula": "CuBe2GaS4", "space_group": "I-42m", "property": "Seebeck coefficient against doping and temperature", "of": {"carriers": "electrons"}, "method": {"name": "Boltzmann equation at a constant relaxation time, on HSE06's bands with spin–orbit coupling", "program": "The DFT code and BoltzTraP2 26.3.1", "known_error": "In our only tests with gaps over 1 eV in r²SCAN, on three oxides and TiCoSb, whose gaps reach 2.2 eV, it fell short of all 14 measured coefficients, typically by a third. Our tests had bands that were fitted to HSE06's levels at fewer k-points."}, "notes": ["Each mass is that of one parabolic band with as many electrons and the same conductivity or Seebeck coefficient.", "The values without an axis are for grains of all orientations side by side.", "While one sign of carrier conducts, the coefficient depends on how the relaxation time changes with energy, and not on its length. The second set of values has scattering in proportion to the density of states, which in doped crystals missed measurements by more, nearly always falling short, and sometimes had the wrong sign.", "Doping only moves the Fermi level in the static crystal's bands, which is crude at 10²¹ per cm³. Phonon drag and polarons are left out, and whether the crystal can be so doped or so heated isn't calculated.", "The remaining notes are on the crystal's structure and ground state.", "r²SCAN puts Cu's and Ag's filled d levels too high, so such a compound's gap is typically 0.6 to 1.1 eV too narrow, and can close."], "structure": {"cell": {"a": 5.076, "c": 10.202}, "sites": [["Cu", "2a", 0, 0, 0], ["Be", "4d", 0, 0.5, 0.25], ["Ga", "2b", 0, 0, 0.5], ["S", "8i", 0.2495, 0.2495, 0.1363]], "relaxed_in": "r²SCAN", "starting_structure": "a calculated one, made by putting other elements into a structure from the Materials Project or the Crystallography Open Database and relaxing it with the learned potential PET-OMat"}, "values": {"net_doping_per_cm3": [1e+18, 1e+19, 1e+20, 1e+21], "seebeck_coefficient_microvolt_per_K": {"300 K": [-517, -322, -146, -45], "600 K": [-620, -422, -233, -86], "900 K": [-680, -482, -288, -122]}, "seebeck_coefficient_with_scattering_by_density_of_states_microvolt_per_K": {"300 K": [-453, -260, -99, -26], "600 K": [-551, -354, -168, -49], "900 K": [-609, -411, -220, -71]}, "seebeck_coefficient_by_axis_microvolt_per_K": {"a": {"300 K": [-518, -323, -148, -49], "600 K": [-626, -429, -240, -91], "900 K": [-688, -490, -296, -127]}, "c": {"300 K": [-516, -320, -143, -36], "600 K": [-610, -412, -221, -75], "900 K": [-666, -468, -274, -112]}}, "conductivity_over_relaxation_time_1e18_per_ohm_m_s": {"300 K": [0.05, 0.5, 5.1, 45], "600 K": [0.049, 0.49, 4.9, 44], "900 K": [0.047, 0.47, 4.7, 43]}, "conductivity_over_relaxation_time_by_axis_1e18_per_ohm_m_s": {"a": {"300 K": [0.044, 0.44, 4.5, 46], "600 K": [0.045, 0.45, 4.5, 45], "900 K": [0.045, 0.45, 4.5, 43]}, "c": {"300 K": [0.06, 0.6, 6.1, 45], "600 K": [0.057, 0.57, 5.6, 43], "900 K": [0.052, 0.52, 5.1, 41]}}, "fermi_level_above_the_conduction_band_bottom_eV": {"300 K": [-0.08, -0.02, 0.06, 0.26], "600 K": [-0.23, -0.11, 0.02, 0.25], "900 K": [-0.4, -0.23, -0.04, 0.23]}, "conductivity_mass_in_electron_masses": {"300 K": [0.57, 0.57, 0.56, 0.62], "600 K": [0.57, 0.57, 0.58, 0.64], "900 K": [0.6, 0.6, 0.6, 0.66]}, "seebeck_mass_in_electron_masses": {"300 K": [1.2, 1.2, 1.3, 1.5], "600 K": [1.3, 1.3, 1.4, 1.5], "900 K": [1.4, 1.4, 1.4, 1.5]}, "highest_power_factor_over_relaxation_time_1e10_W_per_m_K2_s": {"300 K": 12, "600 K": 35, "900 K": 64}, "doping_at_that_power_factor_per_cm3": {"300 K": 4e+20, "600 K": 5e+20, "900 K": 8e+20}, "seebeck_coefficient_at_that_power_factor_microvolt_per_K": {"300 K": -81, "600 K": -125, "900 K": -134}, "with_a_coefficient_of_at_least_100_microvolt_per_K": {"highest_power_factor_over_relaxation_time_1e10_W_per_m_K2_s": {"300 K": 11}, "doping_at_that_power_factor_per_cm3": {"300 K": 2e+20}, "seebeck_coefficient_at_that_power_factor_microvolt_per_K": {"300 K": -100}}, "gap_of_these_bands_eV": 3.4}, "ground_state": {"method": "r²SCAN", "program": "dft", "energy_above_hull_meV_per_atom": 27, "magnetic_order": "none"}, "notes_on_the_results": {"notes": ["HSE06's levels were calculated at every k-point. A rough fit to them, from r²SCAN's bands, served only to choose the first of those k-points.", "The bands have a gap of 3.40 eV, against a gap of 2.47 eV in r²SCAN with spin–orbit coupling.", "Within 0.3 eV of their bottom, the conduction bands have minima at the zone-boundary point k = (0, 0, 1) (one valley, shared by 2 bands), at the zone-boundary point k = (0, 0, 1) (one valley, 0.02 eV higher) and at a point near k = (0, 0, 0.21) (2 valleys, 0.13 eV higher). Here k is in the reciprocal axes of the conventional cell. Valleys with a barrier of under 15 meV between them count as one. Where two bands cross, the interpolation can make the crossing look like a valley.", "The sums count the calculated bands' states within 1.2 eV of the band edges, with BoltzTraP2's limit on the Fermi function's argument (fd._FD_XMAX) set to 60. For the second set, our script finds the mean squared velocity at each energy in bins of 0.005 meV, on up to eight randomly shifted k-meshes.", "BoltzTraP2 interpolated the bands from 262 k-points that symmetry leaves distinct, and misses further points near the edges by about 1 meV. As a check, the sums were repeated with those further points in the interpolation, with other random shifts. That changes the given tables of Seebeck coefficients and conductivities by 2% or less, with a coefficient's size taken as at least 86 μV/K and at most 500.", "The highest power factor is sought among the dopings of 10¹⁷ to 10²¹ per cm³ that give the coefficient the carriers' own sign, and leave the Fermi level within 0.5 eV of the gap. At 300 K its coefficient is under 100 μV/K in size, so the carriers' own conduction of heat would leave a poor thermoelectric."]}, "run_times": {"this_property": ["r²SCAN+SOC single point with band energies, 4 runs (8 atoms, 75 k-points): from 11 s (bands at 38 k-points) to 21 s (bands at 133 k-points) on 16 vCPUs (AMD EPYC), summing to 64 s.", "r²SCAN+SOC single point with band energies, 2 runs (8 atoms, 75 k-points): 18 s (bands at 13 k-points) and 19 s (bands at 12 k-points) on 4 vCPUs (AMD EPYC).", "Gaussian-process model of a hybrid's correction to the bands, 4 runs: 2 s each on 4 vCPUs (Intel Xeon), summing to 8 s.", "HSE06+SOC single point with band energies, 7 runs (8 atoms, 75 k-points, light settings): from 1.7 min (bands at 13 k-points) to 9.6 min (bands at 143 k-points) on 16 vCPUs, summing to 28 min.", "BoltzTraP2, band interpolation and Boltzmann transport, 2 runs (8 atoms, 14 bands): 34 s (262 irreducible k-points) and 34 s (298 irreducible k-points) on 4 vCPUs (AMD EPYC).", "BoltzTraP2, band interpolation and search for valleys (8 atoms, 14 bands, 262 irreducible k-points): 6 s on 4 vCPUs (AMD EPYC).", "Together these used 7.9 vCPU-hours."]}}